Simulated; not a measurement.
{"formula": "C10H10O4", "space_group": "P-1", "property": "relaxed structure and formation energy", "method": {"name": "r²SCAN+rVV10", "program": "dft", "known_error": "On molecular and organic crystals with hydrogen in our tests, none with a Hubbard U, it put 14 formation energies 0.1 eV per atom below their measured enthalpies, and made volumes 5% too small, on average. Its competing phases and elements may have used any of our builds. Put on one zero, their energies agreed within 0.13 meV per atom in nine of ten, but about one magnetic run in fifty ended in another state."}, "notes": ["The hull is built from a list of measured and predicted phases of these elements, in the same method. Most of those were relaxed by a learned potential and then loosely by DFT, which in a few left the potential's cell as it was.", "The formation energy leaves out zero-point energy, which matters with so much hydrogen.", "The cohesive energy is relative to free atoms, and not to free molecules.", "An organic compound can lie far above the hull and still keep, since its bonds change only over high barriers.", "The groups are judged by their atoms' distances, and leave out bonds to metals.", "A label such as C1 counts that element's sites, in the structure's order.", "The formation energy is relative to graphite, H₂ molecules and O₂ molecules.", "Our list of phases has no other structure of this formula, so none was compared.", "In a crystal of molecules, the gap in r²SCAN+rVV10 was typically 35 to 45% narrower than by G₀W₀ in our tests."], "values": {"formation_energy_eV_per_atom": -0.383, "energy_above_hull_meV_per_atom": 177, "cohesive_energy_eV_per_atom": 5.04, "band_gap_eV": 3.71, "gap_is_direct": false, "least_direct_gap_eV": 3.72, "density_g_per_cm3": 1.5, "volume_Å3_per_atom": 8.97, "magnetic_order": "none", "covalent_groups_of_non_metals_per_formula_unit": {"C10H10O4": 1}, "dimensions_of_bonding": 0, "is_polar": false, "nearest_neighbours_Å": {"H–O": 1.01, "C–H": 1.08, "C–O": 1.21, "C–C": 1.38}, "neighbours": {"C1 and C10": "2 O at 1.21 to 1.34 Å (122 to 123° apart) and 1 C at 1.48 to 1.49 Å", "C2, C5, C6 and C8": "1 H at 1.08 Å and 2 C at 1.38 to 1.40 Å (C–C–C 119 to 122°)", "C3 and C4": "3 C at 1.39 to 1.50 Å", "C7": "3 H at 1.09 Å and 1 C at 1.49 Å", "C9": "2 H at 1.09 Å (107° apart), 1 O at 1.44 Å and 1 C at 1.50 Å (O–C–C 108°)", "H1, H2, H3, H5, H6, H7, H8, H9 and H10": "1 C at 1.08 to 1.09 Å", "H4": "1 O at 1.01 Å, facing 1 O at 1.59 Å (O–H···O 173°)", "O1 and O3": "1 C at 1.21 to 1.23 Å", "O2": "1 H at 1.01 Å and 1 C at 1.32 Å", "O4": "2 C at 1.34 and 1.44 Å (117° apart)"}, "lowest_mixture_of_other_formulas": [{"formula": "H2O", "space_group": "R-3", "share_of_atoms": 0.5, "formation_energy_eV_per_atom": -1.067, "structure_is_from": "the Materials Project"}, {"formula": "C", "share_of_atoms": 0.396}, {"formula": "CH4", "space_group": "I-43m", "share_of_atoms": 0.104, "formation_energy_eV_per_atom": -0.258, "structure_is_from": "the Materials Project"}], "energy_above_that_mixture_meV_per_atom": 177}, "measured": ["Measured at 120 K: a = 6.213 Å, b = 8.241 Å, c = 9.628 Å, α = 77.54°, β = 83.36° and γ = 73.08° (Acta Crystallographica E, 2013; COD 2237305). The relaxed volume is 6.3% smaller. In the measured cell, the relaxed fractional coordinates put every atom but H within 0.18 Å of its measured place, and every H within 0.35 Å. A measured place of H is often rough, above all where it was found with X-rays, which hardly see H and put it too near the atom that it is bonded to.", "Measured: volume 9.06 Å³/atom (122 K, diffraction).", "Measured: volume 9.91 Å³/atom (100 K, diffraction).", "Measured: volume 9.58 Å³/atom (120 K, diffraction)."], "structure": {"cell": {"a": 5.907, "b": 7.868, "c": 9.902, "alpha": 76.4, "beta": 81.61, "gamma": 75.22}, "sites": [["C", "2i", 0.0444, 0.3132, 0.3998], ["C", "2i", 0.0618, 0.0349, 0.7738], ["C", "2i", 0.0754, 0.1513, 0.3418], ["C", "2i", 0.0941, 0.8703, 0.7355], ["C", "2i", 0.1334, 0.8261, 0.2591], ["C", "2i", 0.274, 0.012, 0.3713], ["C", "2i", 0.2839, 0.2547, 0.985], ["C", "2i", 0.3047, 0.8504, 0.3305], ["C", "2i", 0.3017, 0.7214, 0.7801], ["C", "2i", 0.3817, 0.3303, 0.0827], ["H", "2i", 0.1052, 0.3297, 0.966], ["H", "2i", 0.1528, 0.7, 0.2274], ["H", "2i", 0.192, 0.0535, 0.8315], ["H", "2i", 0.1803, 0.4178, 0.5164], ["H", "2i", 0.2883, 0.1129, 0.0279], ["H", "2i", 0.2465, 0.5983, 0.8327], ["H", "2i", 0.396, 0.2633, 0.8867], ["H", "2i", 0.4044, 0.0328, 0.4276], ["H", "2i", 0.4275, 0.6901, 0.6921], ["H", "2i", 0.4587, 0.7438, 0.3563], ["O", "2i", 0.1355, 0.5649, 0.6086], ["O", "2i", 0.222, 0.3145, 0.4659], ["O", "2i", 0.2928, 0.4706, 0.1203], ["O", "2i", 0.4151, 0.7775, 0.8758]], "relaxed_in": "r²SCAN+rVV10", "before_relaxation": {"source": "a measured one from the Crystallography Open Database", "space_group": "P-1", "cell": {"a": 6.213, "b": 8.241, "c": 9.628, "alpha": 77.54, "beta": 83.36, "gamma": 73.08}, "sites": [["C", "2i", 0.0358, 0.3093, 0.406], ["C", "2i", 0.0598, 0.0197, 0.7829], ["C", "2i", 0.0662, 0.1529, 0.3449], ["C", "2i", 0.0987, 0.8648, 0.7358], ["C", "2i", 0.1346, 0.8457, 0.2467], ["C", "2i", 0.2624, 0.0172, 0.3727], ["C", "2i", 0.2774, 0.2661, 0.9856], ["C", "2i", 0.2974, 0.8643, 0.3248], ["C", "2i", 0.3109, 0.7212, 0.7731], ["C", "2i", 0.3772, 0.3363, 0.0862], ["H", "2i", 0.1252, 0.3401, 0.9653], ["H", "2i", 0.1559, 0.7413, 0.2136], ["H", "2i", 0.1694, 0.0339, 0.8369], ["H", "2i", 0.171, 0.409, 0.5167], ["H", "2i", 0.2703, 0.1487, 0.0291], ["H", "2i", 0.2726, 0.6126, 0.8188], ["H", "2i", 0.3716, 0.2637, 0.8967], ["H", "2i", 0.3741, 0.0304, 0.4257], ["H", "2i", 0.4081, 0.7012, 0.686], ["H", "2i", 0.431, 0.7733, 0.3451], ["O", "2i", 0.1368, 0.5698, 0.6038], ["O", "2i", 0.2101, 0.3068, 0.4742], ["O", "2i", 0.2956, 0.4727, 0.1242], ["O", "2i", 0.4265, 0.7741, 0.87]]}}, "notes_on_the_results": {"notes": ["DFT reaches this structure both by itself and after a learned potential has taken the relaxation's first steps. No distortion of lower symmetry was looked for, except any that an order of spins or orbitals brings, so the crystal may be unstable against one.", "Its volume ends 6% smaller than in the measured structure from which it began. The calculation leaves out thermal and zero-point expansion.", "The strongest bonds, judged by their lengths, form separate C₁₀H₁₀O₄ groups, and the shortest contact between those is H–O at 1.59 Å. Between atoms other than H it is O–O at 2.59 Å.", "No moments survive from a start with parallel spins.", "The band gap is indirect, from the zone-boundary point k = (0.5, 0, 0.5) to a point near k = (0.38, 0.05, −0.04). The least direct gap lies at the zone-boundary point k = (0.5, 0, 0.5). Here k is in the reciprocal axes of the conventional cell."]}, "run_times": {"relaxation_and_ground_state": ["The learned potential PET-MAD, first guess at the structure, which DFT may not use (48 atoms): 24 s on 4 vCPUs (Intel Xeon).", "r²SCAN+rVV10 single point, 2 runs (48 atoms, 24 k-points, spin-polarised): 9 to 16 s each on 16 vCPUs (Intel Xeon).", "r²SCAN+rVV10 relaxation, 5 runs (48 atoms): from 7 s (18 k-points, 2 steps) to 25 s (18 k-points, 14 steps) on 16 vCPUs, summing to 77 s.", "r²SCAN+rVV10 single point with band energies, 2 runs (48 atoms, 24 k-points): 10 s (bands at 118 k-points) and 26 s (bands at 60 k-points) on 16 vCPUs.", "Together these used 38 vCPU-minutes."]}}